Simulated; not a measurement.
{"formula": "CaSc2TiO6", "space_group": "R3", "property": "surface energy and band edges", "of": {"face": "(1 0 -1 1)", "terminations": ["Ca, with O at 0.38 Å beneath it as cut", "O, with Sc at 0.34 Å beneath it as cut"]}, "method": {"name": "r²SCAN on a slab", "program": "dft"}, "notes": ["The cut breaks 11.2 Ca–O (2.24 to 2.49 Å) and 11.2 Sc–O (2.02 to 2.21 Å) bonds per nm², for the two new faces together.", "The slab's two sides differ, so its energy and stress are their means, and any pair of numbers is in the order of the terminations.", "The slab is bare and stoichiometric. A learned potential (PET-OMat) chose its cut.", "The remaining notes are on the crystal's structure and ground state.", "In a wide-gap oxide of Ti, V, Nb, Ta, Mo or W, the gap in r²SCAN is typically 0 to 15% below the measured edge of absorption, by our tests."], "caution": "Some of these results are doubtful; see the notes after them.", "structure": {"cell": {"a": 5.356, "c": 14.302}, "sites": [["Ca", "3a", 0, 0, 0], ["Sc", "3a", 0, 0, 0.2195], ["Sc", "3a", 0, 0, 0.7236], ["Ti", "3a", 0, 0, 0.5177], ["O", "9b", 0.0182, 0.3345, 0.1246], ["O", "9b", 0.0786, 0.7088, 0.2828]], "relaxed_in": "r²SCAN", "starting_structure": "a calculated one from the Alexandria database", "slab": {"atoms": 50, "thickness_A": 22.1, "surface_cell": {"a": 5.36, "b": 5.68, "gamma": 118.1}}}, "values": {"mean_surface_energy_J_per_m2": null, "ionisation_energy_eV": null, "electron_affinity_eV": null}, "ground_state": {"method": "r²SCAN", "program": "dft", "energy_above_hull_meV_per_atom": 74, "magnetic_order": "none"}, "notes_on_the_results": {"notes": ["As cut, the slab has an electric field inside, from a polar cut or from charge that passes between its sides, and it wasn't relaxed. Another termination of this face needn't have one. Such a field tilts a slab's levels, and makes its energy depend on its thickness. So its figures are unreliable, and none is given as a value."], "on_the_method": {"known_error": "None applies, since it gives no value."}}, "run_times": {"this_property": ["The learned potential PET-OMat, first guess at the structure, which DFT may not use (10 atoms): 16 s on 4 vCPUs (AMD EPYC).", "The learned potential PET-OMat, screening and relaxations of candidate slabs, 6 runs (at most 128 atoms): from 1.9 min (1 face) to 7.3 min (14 faces) on 16 vCPUs (AMD EPYC), summing to 20 min.", "r²SCAN single point, 19 runs: from 17 s (60 atoms, 12 k-points, cell with vacuum) to 4.9 min (80 atoms, 66 k-points, cell with vacuum) on 16 vCPUs, summing to 31 min.", "r²SCAN single point, 6 runs (10 atoms): from 13 s (108 k-points) to 29 s (112 k-points) on 4 vCPUs (Intel Xeon), summing to 1.9 min.", "r²SCAN relaxation in a fixed cell, 2 runs (9 k-points, cell with vacuum): 38 s (40 atoms, 6 steps) and 52 s (60 atoms, 7 steps) on 16 vCPUs (Intel Xeon).", "r²SCAN single point with band energies (60 atoms, 12 k-points, bands at 29 k-points, cell with vacuum): 2.3 min on 16 vCPUs (Intel Xeon).", "r²SCAN single point with band energies, 2 runs (10 atoms, bands at 1 k-point): 8 s (4×4×4 k-mesh) and 12 s (50 k-points) on 4 vCPUs (Intel Xeon).", "HSE06 single point with band energies (10 atoms, 50 k-points, bands at 3 k-points): 22 s on 16 vCPUs (Intel Xeon).", "HSE06 single point (40 atoms, 6 k-points, cell with vacuum): 71 s on 16 vCPUs (Intel Xeon).", "Together these used 15 vCPU-hours.", "These runs were for 7 cuts of its faces together."]}}